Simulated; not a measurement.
{"formula": "Sc4Mg3Zn", "space_group": "P4/mmm", "property": "magnetic moments under pressure", "method": {"name": "r²SCAN, from cells of slightly less and more volume with the shape and atoms relaxed, at 0 K", "program": "dft", "known_error": "In our tests of r²SCAN on three strongly magnetic metals, the net moment's fall with pressure was within 12% of the measured one in two of them, but three times too small in YFe₂, and in 29 crystals whose d ln m/d ln V was 1 or more, another meta-GGA found no magnetic order in half, and typically differed by a factor of two in the rest."}, "caution": "The crystal's structure or ground state is in some doubt; see the notes after the results.", "values": {"log_moment_slope_with_log_volume": 0.87, "hydrostatic_bulk_modulus_GPa": 55.7}, "structure": {"cell": {"a": 3.468, "c": 14.659}, "sites": [["Sc", "2g", 0, 0, 0.1306], ["Sc", "2g", 0, 0, 0.3925], ["Mg", "1c", 0.5, 0.5, 0], ["Mg", "2h", 0.5, 0.5, 0.2597], ["Zn", "1d", 0.5, 0.5, 0.5]], "relaxed_in": "r²SCAN", "starting_structure": "a calculated one from the Alexandria database"}, "ground_state": {"method": "r²SCAN", "program": "dft", "energy_above_hull_meV_per_atom": 10, "magnetic_order": "antiferromagnetic", "kind_of_order_is_decided_in_this_method": false}, "notes_on_the_results": {"notes": ["With 2% less and more volume (steps of 0.02 in ln V), and the shape and atoms relaxed, in the same magnetic order, the pressure changes by +1.16 and −1.07 GPa, which is a bulk modulus of 55.7 GPa. Each 1% of volume changes a by 0.22% and c by 0.56%.", "The integral of the spin density's size, which is 0.15 μB per atom, changes by −1.52% when squeezed and by +1.94% when stretched, so d ln m/d ln V is 0.87.", "The remaining notes are on the crystal's structure and ground state.", "The magnetic order is undecided, since the lowest states are too close to rank with confidence. DFT often gives a metal weak moments that the real one lacks, so this one's may not be real."]}, "run_times": {"this_property": ["r²SCAN relaxation in a fixed cell, 5 runs (16 atoms, 242 k-points, spin-polarised): from 26 s (1 step) to 76 s (4 steps) on 16 vCPUs (AMD EPYC), summing to 4.3 min."]}}